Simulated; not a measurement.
{"formula": "TlIrF6", "space_group": "R-3m", "property": "band gap", "method": {"name": "HSE06, without phonons or spin–orbit coupling", "program": "dft", "known_error": "In our one test on a magnet of a 4d or 5d metal HSE06's gap was about 2 eV wider than the measured one, and in 44 magnetic insulators of 3d metals it missed by 0.7 eV on average."}, "notes": ["Whether the gap is direct is judged in the zone of the magnetic cell, which is twice as large as the crystal's primitive cell and folds its bands.", "Spin–orbit coupling, which is left out, may narrow this gap.", "In our tests on 202 insulators with thallium, it took 0.15 eV off the gap in the median, and up to 1.0.", "HSE06 with spin–orbit coupling isn't set up here for magnets.", "The remaining notes are on the crystal's structure and ground state.", "The ground state's two gaps alone don't show whether spin–orbit coupling has inverted the bands.", "The magnetic orders were compared without spin–orbit coupling, which is strong on Ir, and can change which is lowest.", "r²SCAN can choose the wrong magnetic order, or give one to a crystal that really has none."], "caution": "The crystal's structure or ground state is in some doubt; see the notes after the results.", "structure": {"cell": {"a": 7.703, "c": 7.561}, "sites": [["Tl", "3a", 0, 0, 0], ["Ir", "3b", 0, 0, 0.5], ["F", "18h", 0.1138, 0.8862, 0.6492]], "relaxed_in": "r²SCAN", "starting_structure": "a calculated one, made by putting other elements into a structure from the Materials Project or the Crystallography Open Database and relaxing it with the learned potential PET-OMat"}, "values": {"band_gap_eV": 1.6, "gap_type": "indirect", "least_direct_gap_eV": 1.66, "band_gap_with_spin_orbit_eV": null}, "ground_state": {"method": "r²SCAN", "program": "dft", "energy_above_hull_meV_per_atom": 7, "band_gap_eV": 0.24, "band_gap_with_spin_orbit_eV": 0.34, "magnetic_order": "antiferromagnetic"}, "notes_on_the_results": {"notes": ["The remaining notes are on the crystal's structure and ground state.", "The crystal lies 7 meV per atom above another structure of this formula, one built by analogy with a form of KRhF₆, in space group R-3.", "In its magnetic order, a distortion strains the crystal by up to 1.6% and shifts atoms by up to 0.03 Å, which is averaged out in the structure that is given."]}, "run_times": {"this_property": ["HSE06 single point with band energies (16 atoms, 36 k-points, bands at 6 k-points, spin-polarised): 28 s on 16 vCPUs (AMD EPYC)."]}}